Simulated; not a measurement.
{"formula": "Na2BaNpF8", "space_group": "I-4m2", "property": "magnetic ground state among collinear orders", "method": {"name": "r²SCAN+U (U = 1 eV on Np)", "program": "dft", "known_error": "Our tests don't give its error for the magnetic order of a compound of Np or Pu, and it can choose the wrong order, or give one to a crystal that really has none."}, "notes": ["The moments are spins alone, and a site's is that within a sphere whose radius is about 0.4 of its atom's shortest bond.", "The values with spin–orbit coupling rest on a further run, with no atom moved and the spins started along c. All the others leave it out. A small change in an actinide's spin doesn't show that the coupling matters little.", "The moments on neptunium are the spins alone, without the orbital moment, which opposes the spin and is usually as large or larger. The real moments on neptunium, and their order, may be quite different, or they may vanish.", "With spin–orbit coupling a gap in r²SCAN+U is usually too narrow, so it needn't be nearer the real one than the gap without."], "caution": "Some of these results are doubtful; see the notes after them.", "values": {"magnetic_order": "ferromagnetic", "kind_of_order_is_decided_in_this_method": false, "net_moment_μB_per_formula_unit": 3.0, "magnetisation_T": 0.19, "site_moments_μB": {"Np": 2.65}, "with_spin_orbit": {"sizes_of_spin_moments_μB": {"Np": 2.53}, "net_spin_moment_μB_per_formula_unit": 2.88}, "without_it_on_the_same_k_points": {"sizes_of_spin_moments_μB": {"Np": 2.65}, "net_spin_moment_μB_per_formula_unit": 3.0}, "list_of_orders": [{"order": "spins opposed in all of the Np–Np pairs at 5.66 Å and half at 7.05 Å", "energy_meV_per_magnetic_atom": -0.3}, {"order": "spins opposed in none of the Np–Np pairs at 5.66 Å and all at 7.05 Å", "energy_meV_per_magnetic_atom": -0.1}, {"order": "spins opposed in half of the Np–Np pairs at 5.66 Å and half at 7.05 Å", "energy_meV_per_magnetic_atom": 0.0}, {"order": "parallel spins", "energy_meV_per_magnetic_atom": 0}]}, "structure": {"cell": {"a": 5.659, "c": 11.604}, "sites": [["Na", "2a", 0, 0, 0], ["Na", "2c", 0, 0.5, 0.25], ["Ba", "2b", 0, 0, 0.5], ["Np", "2d", 0, 0.5, 0.75], ["F", "16j", 0.227, 0.2597, 0.863]], "relaxed_in": "r²SCAN+U (U = 1 eV on Np)", "starting_structure": "a calculated one from the Alexandria database"}, "ground_state": {"method": "r²SCAN+U", "program": "dft", "energy_above_hull_meV_per_atom": 24}, "notes_on_the_results": {"notes": ["By their coarse meshes of k-points, the list's energies can be several meV off.", "The lowest orders that were compared lie within 1 meV per magnetic atom of each other, so in this method the crystal would order only below about 10 K, if at all, unless other pairs of spins couple more strongly.", "The magnetic order is undecided, since the lowest states are too close to rank with confidence. One of them has opposed spins and no net moment, and the values are for another.", "No state is clearly lower than this one, of those found from five collinear starts. The list's distances and energies, per Np, are from rougher runs with fewer k-points, on the structure relaxed from parallel spins. With the full k-points, and relaxed only where that promised a gain, the best other state lies 0.1 meV per Np lower. That is so slight that parallel spins are shown by convention. The list leaves out the state without moments, which lies at +3119.", "The electrons with a U may settle in several states, and this is the lowest that a search found in this cell."]}}